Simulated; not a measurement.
{"material": "amorphous SiO₂/largely crystalline HfO₂ with an oxide layer of 75% Zr and 25% Lu", "family": "dipole layers between amorphous silica and largely crystalline hafnia", "design": {"dopant": "Zr", "codopant": "Lu", "share": 25}, "added_cations_1e14_per_cm2": {"Lu": 1.81, "Zr": 5.44}, "method": "Learned potentials made this structure. NEP89 quenched the two films, and PET-MAD relaxed them, and then, with every mass set to 25 u, melted the middle of the stack at 5000 K, held it at 3200 K for 4.5 ps, cooled it to 1400 K in 9 ps and then to 100 K, and relaxed it. r²SCAN at 500 eV (PAW, Γ point, dipole correction) then relaxed it for up to 12 steps, towards 0.12 eV/Å. Atoms tagged 0 stayed where the potentials put them, and those tagged 2 moved as one body. The undoped stacks' and crystalline oxides' values were calculated beforehand in the DFT code, with the same PAW files. A threshold shift is the vacuum step of a blank, which is the same stack with a layer of HfO₂, less this stack's.", "check_against_measurements": "This method missed its check: for six elements, differences between mean shifts were 0.32 V off, where 0.25 was allowed and predicting no change gives 0.44. That supports a large change's direction, and not its size. The other quantities are unchecked. No measured shift was compared for Lu. No measured shift was compared for Zr.", "limits": "There is no silicon channel, gate metal or fixed charge, and the layer was put at the interface by hand. The potentials have no explicit long-range electrostatics. PET-MAD's energies favour large dipoles more than r²SCAN's do, so it probably exaggerates differences between layers. The slab's free faces can set its gap. The melt's height is fixed by an assumed volume for each oxide, which the added thickness mostly repeats.", "note": "This is one small glass. Its step scatters from glass to glass by 0.6 to 1.2 V, depending on the layer, so only the mean of many is a prediction. A state's shares are as the DFT code divides it among the atoms, and another division would give other shares.", "zero_of_the_shifts": "The blank only adds HfO₂ to HfO₂, which should shift nothing, yet its vacuum step lies 0.26 ± 0.05 V from that of the stack with no layer, for an unknown cause. So the zero of these shifts is unsure by about that much, and those from the blank were mostly more negative than the measured ones. This layer's mean shift is negative from the blank and positive from the stack with no layer, so the calculation doesn't show which way it moves a threshold.", "threshold_shift_of_all_cells_V": {"mean": -0.093, "standard_error": 0.061, "cells": 127, "mean_from_the_stack_with_no_layer": 0.165}, "r2SCAN": {"vacuum_step_hafnia_less_silica_eV": -1.361, "slab_gap_eV": 4.294, "highest_filled_state_shares": {"O": 0.95, "Si": 0.0, "Hf": 0.02, "Zr": 0.02, "Lu": 0.01}, "lowest_empty_state_shares": {"O": 0.33, "Si": 0.0, "Hf": 0.13, "Zr": 0.5, "Lu": 0.03}, "threshold_shift_V": 0.306, "largest_force_left_eV_per_angstrom": 0.089, "dopants": {"Lu": {"effective_coordination_number": 6.33, "oxygen_bond_angstrom": 2.278, "share_of_its_oxygens_on_Si": 0.15, "share_of_its_oxygens_on_Hf": 0.69}, "Zr": {"effective_coordination_number": 4.87, "oxygen_bond_angstrom": 2.061, "share_of_its_oxygens_on_Si": 0.21, "share_of_its_oxygens_on_Hf": 0.54}}, "Si_O_Si_bridges": 46, "oxygens_on_one_Si": 4, "O_O_bonds": 0}, "structure_from_the_learned_potentials": {"cell_angstrom": [10.5, 10.5, 29.0], "elements": "O Si O O O Si Si Si Si O O Si O O Si O O Si O O O Si O O O O O Si Si Si O O O O O Si O Si O Si O O O Si Si O O O Si Si O O Si O Si O O O O O O Si O O Si O O O O O O Si Hf O O Hf O Hf O Hf O O Hf O Hf O O O O O Hf Hf Hf O O Hf O O O Hf O Hf O Hf O O O O Hf Hf Hf Hf O Hf O O O Hf O O O O O Hf O Hf O O O O Hf O O O O Hf O O O O O Hf O O Zr Lu O O Zr O O O O O Zr O O Zr Zr O O Zr Lu O O O O", "tags": "00010110100001111010110111100011010001011100000110011110100001100101011122221121112222111111222122112222111122111222211221212211111221112122221111111111111111111111111", "positions_angstrom": [[9.705, 2.914, 5.159], [5.353, 4.503, 6.57], [2.316, 9.972, 5.684], [6.163, 3.487, 10.418], [0.91, 6.389, 7.499], [9.136, 6.207, 11.807], [6.653, 9.577, 10.891], [0.956, 6.766, 5.9], [1.516, 7.139, 11.53], [6.154, 0.969, 7.765], [7.594, 1.298, 5.597], [10.492, 2.656, 8.309], [0.578, 3.699, 7.214], [7.461, 8.636, 9.872], [4.831, 2.603, 10.851], [1.491, 7.263, 9.9], [1.721, 10.175, 10.318], [9.18, 1.547, 5.935], [5.443, 10.134, 9.983], [6.654, 5.392, 6.19], [1.128, 3.634, 11.533], [1.528, 10.01, 11.932], [1.204, 1.643, 8.687], [10.325, 10.143, 12.241], [8.162, 3.79, 18.315], [5.032, 1.64, 12.104], [9.192, 4.59, 11.919], [7.882, 5.614, 7.196], [3.874, 9.891, 6.22], [2.011, 6.292, 8.685], [0.061, 6.852, 12.198], [6.367, 6.168, 9.872], [5.508, 2.968, 6.053], [2.478, 5.879, 11.846], [10.183, 0.298, 5.586], [0.75, 9.684, 6.149], [4.953, 0.424, 5.517], [7.646, 7.119, 9.458], [9.308, 1.839, 7.534], [2.389, 4.496, 10.997], [9.78, 0.202, 9.731], [3.727, 3.699, 11.27], [0.666, 5.363, 5.077], [6.073, 1.426, 6.2], [3.725, 6.947, 6.382], [9.153, 5.271, 6.351], [5.13, 4.514, 8.191], [2.211, 4.847, 9.405], [10.061, 3.436, 11.205], [10.303, 4.247, 5.892], [4.221, 5.457, 5.925], [9.906, 3.412, 9.597], [0.793, 0.125, 9.094], [7.942, 6.781, 12.726], [6.31, 4.633, 9.3], [3.804, 10.355, 7.784], [9.528, 2.019, 11.758], [2.442, 7.147, 5.446], [4.506, 8.368, 6.145], [0.769, 9.697, 7.782], [0.193, 8.203, 5.683], [7.055, 7.976, 13.413], [6.236, 8.74, 12.221], [7.91, 7.113, 7.846], [4.909, 0.551, 8.734], [2.035, 8.499, 12.199], [7.689, 4.542, 8.417], [4.319, 1.849, 9.494], [3.37, 6.848, 7.979], [2.244, 0.635, 12.761], [8.936, 6.555, 10.24], [9.307, 0.511, 11.234], [0.95, 6.525, 23.484], [0.942, 2.523, 21.916], [0.95, 5.048, 22.101], [4.448, 1.271, 23.497], [0.929, 1.064, 17.955], [2.675, 10.163, 18.481], [2.7, 5.375, 23.917], [0.863, 2.405, 19.785], [4.417, 1.007, 17.942], [0.799, 3.787, 18.287], [6.198, 3.934, 22.39], [6.2, 0.123, 23.923], [0.946, 1.268, 23.496], [7.946, 10.302, 22.102], [9.679, 1.112, 19.88], [9.45, 9.601, 16.47], [2.654, 3.686, 20.193], [6.138, 9.32, 16.599], [6.231, 4.896, 18.474], [4.45, 2.205, 19.85], [7.948, 6.524, 23.487], [4.445, 7.772, 21.909], [0.948, 10.303, 22.095], [9.778, 5.415, 17.708], [2.697, 2.565, 23.871], [7.943, 2.525, 21.911], [1.246, 6.318, 17.956], [9.707, 10.171, 18.453], [6.201, 7.814, 23.864], [7.947, 1.273, 23.495], [4.449, 10.299, 22.108], [2.698, 3.933, 22.395], [0.906, 8.914, 18.252], [6.303, 3.73, 16.592], [6.218, 1.153, 19.864], [8.152, 8.972, 14.157], [6.198, 9.186, 22.392], [9.697, 9.189, 22.381], [6.13, 10.094, 18.483], [2.734, 4.899, 18.457], [2.93, 7.121, 15.647], [4.449, 6.519, 23.492], [2.692, 7.817, 23.862], [9.69, 2.569, 23.873], [7.944, 7.774, 21.902], [0.985, 7.503, 19.789], [6.269, 6.362, 20.002], [9.699, 5.38, 23.915], [4.447, 5.048, 22.101], [0.794, 9.063, 14.632], [9.698, 7.82, 23.852], [4.474, 7.439, 19.811], [4.445, 2.521, 21.912], [2.697, 9.185, 22.387], [2.776, 3.924, 16.641], [4.521, 3.583, 18.419], [9.699, 3.558, 20.373], [6.195, 8.905, 20.227], [7.965, 7.494, 19.803], [9.699, 0.125, 23.912], [6.198, 5.373, 23.915], [9.736, 8.906, 20.214], [4.51, 6.084, 18.187], [8.032, 2.388, 19.815], [2.694, 0.123, 23.916], [7.712, 6.331, 17.846], [7.948, 5.052, 22.099], [0.95, 7.774, 21.898], [6.195, 2.566, 23.866], [9.696, 3.936, 22.396], [6.288, 3.692, 20.213], [2.605, 8.945, 20.21], [4.411, 8.508, 15.695], [1.02, 2.598, 16.323], [4.321, 9.602, 14.136], [7.978, 1.176, 17.884], [9.742, 10.18, 14.563], [2.682, 1.175, 19.898], [2.842, 1.813, 15.277], [6.201, 7.453, 14.687], [2.745, 9.514, 16.555], [9.639, 3.942, 16.242], [4.401, 2.581, 16.465], [2.708, 6.393, 20.027], [9.859, 6.878, 16.338], [1.274, 7.964, 16.228], [8.074, 2.695, 16.473], [5.473, 1.731, 15.052], [7.952, 8.984, 18.407], [4.027, 0.984, 13.759], [7.892, 8.023, 16.309], [9.701, 6.391, 19.607], [9.583, 1.563, 15.31], [7.75, 0.17, 11.419], [4.404, 8.932, 18.444]]}, "structure_after_r2SCAN": {"cell_angstrom": [10.5, 10.5, 29.0], "elements": "O Si O O O Si Si Si Si O O Si O O Si O O Si O O O Si O O O O O Si Si Si O O O O O Si O Si O Si O O O Si Si O O O Si Si O O Si O Si O O O O O O Si O O Si O O O O O O Si Hf O O Hf O Hf O Hf O O Hf O Hf O O O O O Hf Hf Hf O O Hf O O O Hf O Hf O Hf O O O O Hf Hf Hf Hf O Hf O O O Hf O O O O O Hf O Hf O O O O Hf O O O O Hf O O O O O Hf O O Zr Lu O O Zr O O O O O Zr O O Zr Zr O O Zr Lu O O O O", "tags": "00010110100001111010110111100011010001011100000110011110100001100101011122221121112222111111222122112222111122111222211221212211111221112122221111111111111111111111111", "positions_angstrom": [[9.705, 2.914, 5.159], [5.353, 4.503, 6.57], [2.316, 9.972, 5.684], [6.169, 3.512, 10.415], [0.91, 6.389, 7.499], [9.183, 6.207, 11.781], [6.689, 9.592, 10.868], [0.956, 6.766, 5.9], [1.561, 7.142, 11.514], [6.154, 0.969, 7.765], [7.594, 1.298, 5.597], [10.492, 2.656, 8.309], [0.578, 3.699, 7.214], [7.503, 8.653, 9.854], [4.856, 2.61, 10.831], [1.507, 7.27, 9.89], [1.768, 10.173, 10.286], [9.18, 1.547, 5.935], [5.46, 10.124, 9.969], [6.654, 5.392, 6.19], [1.14, 3.646, 11.54], [1.596, 10.019, 11.9], [1.204, 1.643, 8.687], [10.394, 10.159, 12.201], [8.354, 3.882, 18.208], [5.116, 1.629, 12.055], [9.207, 4.592, 11.912], [7.882, 5.614, 7.196], [3.874, 9.891, 6.22], [2.011, 6.292, 8.685], [0.109, 6.84, 12.175], [6.388, 6.186, 9.87], [5.508, 2.968, 6.053], [2.52, 5.879, 11.832], [10.183, 0.298, 5.586], [0.75, 9.684, 6.149], [4.953, 0.424, 5.517], [7.67, 7.13, 9.454], [9.308, 1.839, 7.534], [2.408, 4.493, 10.993], [9.805, 0.211, 9.719], [3.733, 3.678, 11.275], [0.666, 5.363, 5.077], [6.073, 1.426, 6.2], [3.725, 6.947, 6.382], [9.153, 5.271, 6.351], [5.13, 4.514, 8.191], [2.209, 4.846, 9.405], [10.076, 3.436, 11.205], [10.303, 4.247, 5.892], [4.221, 5.457, 5.925], [9.912, 3.412, 9.6], [0.813, 0.124, 9.086], [8.007, 6.791, 12.703], [6.314, 4.653, 9.295], [3.804, 10.355, 7.784], [9.556, 2.018, 11.767], [2.442, 7.147, 5.446], [4.506, 8.368, 6.145], [0.769, 9.697, 7.782], [0.193, 8.203, 5.683], [7.175, 8.023, 13.375], [6.308, 8.742, 12.196], [7.91, 7.113, 7.846], [4.909, 0.551, 8.734], [2.086, 8.504, 12.17], [7.689, 4.542, 8.417], [4.328, 1.855, 9.484], [3.37, 6.848, 7.979], [2.334, 0.641, 12.714], [8.968, 6.555, 10.218], [9.342, 0.515, 11.22], [1.157, 6.559, 23.375], [1.149, 2.556, 21.807], [1.157, 5.082, 21.991], [4.655, 1.305, 23.388], [1.129, 1.145, 17.858], [2.866, 10.235, 18.388], [2.906, 5.408, 23.807], [1.07, 2.475, 19.672], [4.615, 1.091, 17.85], [0.997, 3.869, 18.174], [6.404, 3.968, 22.281], [6.407, 0.156, 23.814], [1.153, 1.302, 23.387], [8.153, 10.335, 21.993], [9.878, 1.178, 19.78], [9.588, 9.693, 16.386], [2.855, 3.747, 20.079], [6.308, 9.386, 16.526], [6.426, 4.963, 18.367], [4.654, 2.276, 19.735], [8.155, 6.558, 23.378], [4.652, 7.805, 21.8], [1.155, 10.337, 21.986], [9.978, 5.495, 17.609], [2.904, 2.598, 23.762], [8.15, 2.558, 21.802], [1.443, 6.402, 17.848], [9.901, 10.244, 18.36], [6.407, 7.848, 23.755], [8.154, 1.306, 23.386], [4.656, 10.333, 21.999], [2.905, 3.966, 22.286], [1.091, 8.993, 18.148], [6.481, 3.805, 16.48], [6.425, 1.22, 19.765], [8.29, 9.03, 14.061], [6.405, 9.22, 22.283], [9.904, 9.222, 22.272], [6.323, 10.163, 18.399], [2.934, 4.976, 18.343], [3.083, 7.163, 15.526], [4.656, 6.552, 23.382], [2.899, 7.851, 23.753], [9.897, 2.602, 23.764], [8.151, 7.808, 21.793], [1.184, 7.568, 19.682], [6.467, 6.412, 19.9], [9.906, 5.413, 23.805], [4.654, 5.082, 21.992], [0.945, 9.163, 14.565], [9.905, 7.853, 23.743], [4.676, 7.495, 19.71], [4.652, 2.554, 21.802], [2.904, 9.219, 22.278], [2.966, 4.021, 16.521], [4.71, 3.67, 18.31], [9.906, 3.622, 20.255], [6.406, 8.95, 20.131], [8.16, 7.555, 19.702], [9.906, 0.158, 23.803], [6.405, 5.406, 23.806], [9.938, 8.963, 20.111], [4.714, 6.176, 18.064], [8.236, 2.459, 19.699], [2.9, 0.156, 23.806], [7.908, 6.411, 17.752], [8.154, 5.085, 21.99], [1.157, 7.807, 21.789], [6.402, 2.599, 23.757], [9.903, 3.97, 22.286], [6.483, 3.748, 20.097], [2.785, 9.0, 20.104], [4.598, 8.512, 15.632], [1.196, 2.691, 16.214], [4.476, 9.606, 14.076], [8.183, 1.281, 17.779], [9.881, 10.259, 14.497], [2.888, 1.239, 19.802], [2.997, 1.862, 15.216], [6.363, 7.494, 14.671], [2.957, 9.546, 16.476], [9.827, 4.047, 16.134], [4.581, 2.667, 16.356], [2.911, 6.451, 19.914], [10.042, 6.968, 16.244], [1.457, 8.036, 16.133], [8.266, 2.796, 16.362], [5.61, 1.763, 14.952], [8.145, 9.064, 18.324], [4.138, 0.983, 13.717], [8.069, 8.091, 16.233], [9.901, 6.461, 19.503], [9.762, 1.645, 15.228], [7.784, 0.187, 11.392], [4.6, 9.019, 18.387]]}, "run_times": ["melt and quench of 2 cells with the learned potential PET-MAD, 64 runs (167 atoms): 2,313 to 8,141 s each on 4 vCPUs (AMD EPYC, Intel Xeon).", "r²SCAN relaxation, 128 runs (167 atoms): 123 to 738 s each on 16 vCPUs (AMD EPYC, Intel Xeon).", "HSE06 single point, 4 runs (167 atoms): 659 to 696 s each on 16 vCPUs (AMD EPYC)."]}